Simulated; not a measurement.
{"formula": "Na3LiCe2S6", "space_group": "C2/m", "property": "orbital make-up of the electronic states", "method": {"name": "r²SCAN, with Löwdin's projections of the states", "program": "our DFT code", "known_error": "In our tests on 61 crystals, our DFT code and VASP agreed within 0.05 eV on a centre and 1 point on a share nine times in ten, but another choice of orbitals often changes a share by 10 to 60% of itself, and typically moves a centre by 0.1 eV, or by 0.3 for an early metal's d and 0.7 for a metal's p."}, "notes": ["Our DFT code projects the states on free atoms' orbitals, made orthogonal by Löwdin's method, and our own script averages over energy, so counts and shares are approximate.", "A shell's centre is the mean energy of the middle 80% of its filled states, over all its element's atoms, and its marks are the means around their 10% and 90% points. Its count includes its share of the bonds, so a formally empty shell has one too.", "Energies are from the valence-band top, and states are counted down to −12 eV, or −17 for Ce 5d and S 3p. A shell may have gaps between its marks, so its centre is a mean and needn't be a level. Weight in a distant band can pull a mark far out, and the centre too.", "The shares of the highest filled and the lowest empty state are means over any states that are degenerate with them. Those within 0.3 eV can differ, since a flatter band nearby can outweigh that state.", "The rest of the states lies in shells that aren't named, such as most elements' outer s, or in no orbital, as between the atoms. Most metals' empty p shells aren't projected on, so their neighbours' counts and shares take in part of that weight.", "The d shell of Ce is wide enough to take in part of the neighbours' states, so its weight in the filled states can be too high.", "These states are calculated without spin–orbit coupling, which would split Ce 4f.", "The remaining notes are on the crystal's structure and ground state.", "r²SCAN leaves the 4f electron of trivalent Ce at the Fermi level, which can make an insulator a metal. A partly filled 4f shell has several states in r²SCAN, and a calculation can end in one that is up to 0.1 eV per atom above the lowest.", "The gap in r²SCAN is typically 20 to 30% too narrow, by our tests."], "caution": "The crystal's structure or ground state is in some doubt; see the notes after the results.", "values": {"filled_shells": {"Ce 5d": {"electrons_per_atom": 2.2, "centre_eV": null, "lower_mark_eV": null, "upper_mark_eV": -0.8}, "Ce 4f": {"electrons_per_atom": 1.0, "centre_eV": -0.44, "lower_mark_eV": -1.3, "upper_mark_eV": -0.1}, "S 3p": {"electrons_per_atom": 4.8, "centre_eV": -1.05, "lower_mark_eV": -2.2, "upper_mark_eV": -0.2}}, "shares_within_0.3_eV_of_the_valence_band_top_percent": {"S 3p": 84, "Ce 4f": 13, "Ce 5d": 1, "the rest": 2}, "shares_within_0.3_eV_of_the_conduction_band_bottom_percent": {"Ce 4f": 97, "S 3p": 2, "Ce 5d": 1, "the rest": 1}, "shares_of_the_highest_filled_state_percent": {"S 3p": 86, "Ce 4f": 12, "Ce 5d": 1, "the rest": 1}, "shares_of_the_lowest_empty_state_percent": {"Ce 4f": 100}}, "structure": {"cell": {"a": 6.946, "b": 12.021, "c": 6.938, "beta": 109.46}, "sites": [["Na", "2a", 0, 0, 0], ["Na", "4g", 0, 0.3383, 0], ["Li", "2d", 0, 0.5, 0.5], ["Ce", "4h", 0, 0.1671, 0.5], ["S", "4i", 0.2331, 0, 0.7284], ["S", "8j", 0.2477, 0.3284, 0.7278]], "relaxed_in": "r²SCAN", "starting_structure": "a calculated one from the Alexandria database"}, "ground_state": {"method": "r²SCAN", "program": "our DFT code", "energy_above_hull_meV_per_atom": 8, "magnetic_order": "none"}, "notes_on_the_results": {"notes": ["Part of Ce 5d lies far down, among the s bands, which pull its lower mark down to −10.9 eV, and can pull its centre too, which comes out at −2.82 eV, so neither is given as a value.", "The remaining notes are on the crystal's structure and ground state.", "Its Ce comes out tetravalent, with no moment, which is doubtful in a compound without N, O, F or Cl: in our tests Ce was trivalent in all 30 such compounds that had a gap and a measured structure, though most of their formulas ask for that. So the real crystal, if it exists, may have moments on Ce, and then a narrower gap or none, whatever the method's usual error."]}, "run_times": {"this_property": ["Our DFT code, r²SCAN single point with density of states (12 atoms, 100 k-points, 900-point k-mesh for the density of states): 29 s on 16 vCPUs (AMD EPYC)."]}}